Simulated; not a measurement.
{"formula": "ScPtIn", "space_group": "P-62m", "property": "surface energy and work function", "of": {"face": "(1 1 -2 1)", "terminations": ["half a plane of Pt, with 2 Pt at 1.29 Å beneath it as cut", "half a plane of Pt, with In at 0.12 Å beneath it as cut"]}, "method": {"name": "r²SCAN on a slab", "program": "dft", "known_error": "In our r²SCAN tests, work functions were 0.2 eV too low on average and up to 0.7 (37 faces of 16 crystals), and five elements' mean surface energies within 21% of measurement; compounds' are untested."}, "notes": ["The surface stress is rough: in our test on one face of a metal, it went from 0.8 to 1.9 N/m with the mesh and the thickness.", "The cut leaves half of one plane on each side, and a face that ends in a whole plane can have very different values.", "The cut breaks 13.3 Sc–In (3.04 to 3.20 Å), 11.1 Sc–Pt (2.91 to 3.02 Å), 8.9 Pt–In (2.71 to 2.78 Å) and 4.4 Sc–Sc (3.53 Å) bonds per nm², for the two new faces together.", "The slab's two sides differ, so its energy and stress are their means, and any pair of numbers is in the order of the terminations.", "The slab is bare and stoichiometric. A learned potential (PET-OMat) chose its cut and starting positions, from which r²SCAN relaxed it, with its middle held. A reconstruction may have been missed, and no other thickness was tried.", "The values leave out spin–orbit coupling."], "caution": "Some of these results are doubtful; see the notes after them.", "values": {"mean_surface_energy_J_per_m2": 1.3, "work_function_eV": [4.07, 4.16], "mean_tensile_surface_stress_averaged_over_directions_N_per_m": 1.2, "outer_atoms_move_out_from_slab_middle_A": [{"Pt": -0.14}, {"Pt": -0.13}]}, "structure": {"cell": {"a": 7.562, "c": 3.527}, "sites": [["Sc", "3f", 0.3994, 0, 0], ["Pt", "1a", 0, 0, 0], ["Pt", "2d", "1/3", "2/3", 0.5], ["In", "3g", 0.7274, 0, 0.5]], "relaxed_in": "r²SCAN", "starting_structure": "a calculated one from the Materials Project", "slab": {"atoms": 72, "thickness_A": 10.3, "surface_cell": {"a": 8.34, "b": 16.69, "gamma": 76.6}}}, "ground_state": {"method": "r²SCAN", "program": "dft", "energy_above_hull_meV_per_atom": 0, "magnetic_order": "none"}, "notes_on_the_results": {"notes": ["Relaxing moves Pt atoms by up to 1.1 Å, so the values are of a face that has rearranged, and may no longer end as it was cut.", "Another cut of this face gives 1.24 J/m², as the mean of its two sides.", "The remaining notes are on the crystal's structure and ground state.", "Learned potentials relaxed some other structures of this formula and put them higher, and DFT didn't calculate them, so one may still be lower."]}, "run_times": {"this_property": ["The learned potential PET-OMat, first guess at the structure, which DFT may not use (9 atoms): 13 s on 4 vCPUs (AMD EPYC).", "The learned potential PET-OMat, screening and relaxations of candidate slabs, 3 runs (at most 112 atoms): from 37 s (1 face) to 3.3 min (10 faces) on 16 vCPUs (AMD EPYC), summing to 5.0 min.", "r²SCAN relaxation in a fixed cell, 6 runs (cell with vacuum): from 36 s (27 atoms, 33 k-points, 4 steps) to 5.7 min (72 atoms, 15 k-points, 6 steps) on 16 vCPUs (AMD EPYC), summing to 10 min.", "r²SCAN single point, 8 runs: from 40 s (27 atoms, 80 k-points, cell with vacuum) to 4.3 min (72 atoms, 28 k-points, cell with vacuum) on 16 vCPUs (AMD EPYC), summing to 13 min.", "r²SCAN single point, 3 runs (9 atoms): from 2.0 min (1,280 k-points) to 2.3 min (1,440 k-points) on 4 vCPUs (AMD EPYC), summing to 6.3 min.", "Together these used 8.0 vCPU-hours.", "These runs were for 6 cuts of its faces together."]}}